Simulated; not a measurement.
{"formula": "Cs2RbAlAs2", "space_group": "Ibam", "property": "band gap", "method": {"name": "HSE06, without phonons or spin–orbit coupling, but for the values that name the coupling", "program": "dft", "known_error": "In our tests on 150 semiconductors to which it gave 1 to 4 eV, HSE06 missed the measured gap by 0.3 eV on average, and was up to about 1 eV too narrow in ionic ones."}, "structure": {"cell": {"a": 7.968, "b": 15.682, "c": 6.771}, "sites": [["Cs", "8j", 0.2325, 0.3231, 0], ["Rb", "4a", 0, 0, 0.25], ["Al", "4b", 0.5, 0, 0.25], ["As", "8j", 0.1706, 0.585, 0]], "relaxed_in": "r²SCAN+rVV10", "starting_structure": "a calculated one from the Alexandria database"}, "values": {"band_gap_eV": 1.23, "gap_type": "direct", "valence_top_at": "Γ", "conduction_bottom_at": "Γ", "least_direct_gap_eV": 1.23, "band_gap_with_spin_orbit_eV": 1.23}, "ground_state": {"method": "r²SCAN+rVV10", "program": "dft", "energy_above_hull_meV_per_atom": 1, "band_gap_eV": 0.89, "magnetic_order": "none"}, "notes_on_the_results": {"notes": ["Spin–orbit coupling doesn't change the gap in r²SCAN on this structure, and so is taken not to change HSE06's."]}, "run_times": {"this_property": ["HSE06 single point with band energies (12 atoms, 32 k-points, bands at 5 k-points): 29 s on 16 vCPUs (Intel Xeon).", "r²SCAN single point, 2 runs (12 atoms): 11 s (24 k-points) and 19 s (96 k-points) on 4 vCPUs (Intel Xeon).", "r²SCAN single point with band energies (12 atoms, 48 k-points, bands at 54 k-points): 8 s on 16 vCPUs (Intel Xeon).", "r²SCAN single point with band energies (12 atoms, 48 k-points, bands at 9 k-points): 9 s on 4 vCPUs (AMD EPYC).", "r²SCAN+SOC single point with band energies (12 atoms, 32 k-points, with a search for the band edges over many further k-points): 23 s on 16 vCPUs (Intel Xeon).", "Together these used 19 vCPU-minutes.", "Of these, the runs added for a study of the band edges with spin–orbit coupling (methods run: r²SCAN, r²SCAN+SOC) used 11 vCPU-minutes.", "A calculation may also rest on runs that weren't added for it."]}}